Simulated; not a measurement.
{"formula": "MgHgUI6", "space_group": "P312", "property": "effective masses", "method": {"name": "r²SCAN+rVV10 without spin–orbit coupling or phonons, as the bare bands' conductivity masses, averaged over each edge's carriers at 300 K", "program": "The DFT code and BoltzTraP2 26.3.1"}, "notes": ["A carrier's mass is the harmonic mean over directions.", "The distance to the next band is the least at one k-point, among the states within 0.1 eV of the edge.", "The masses are averaged over magnetic domains.", "A density-of-states mass is that of one band with both spins which would hold as many carriers.", "The moments are held in their order, which a real crystal may have lost at 300 K. Another order, even of nearly the same energy, can halve or double a heavy mass.", "In reality an actinide's 5f bands are much changed by spin–orbit coupling and by correlation, which are left out, so the figures for any edge that is made of them are only a rough guide.", "The remaining notes are on the crystal's structure and ground state.", "A partly filled 5f shell has several states in r²SCAN, and a calculation can end in one that is up to 0.1 eV per atom above the lowest, with another gap and another ranking of the magnetic orders.", "The ground state's moments on uranium are the spins alone, without the orbital moments that spin–orbit coupling brings. The real moments on uranium, and their order, may be quite different, or they may vanish.", "r²SCAN puts the filled 5f levels of uranium too high and the empty ones too low, so the real gap may be much wider than r²SCAN's, as it was by 1.5 to 2 eV in our tests of three dioxides.", "r²SCAN+rVV10 can choose the wrong magnetic order, or give one to a crystal that really has none."], "caution": "Some of these results are doubtful; see the notes after them.", "structure": {"cell": {"a": 7.428, "c": 8.572}, "sites": [["Mg", "1a", 0, 0, 0], ["Hg", "1d", "1/3", "2/3", 0.5], ["U", "1e", "2/3", "1/3", 0], ["I", "6l", 0.324, 0.0113, 0.2022]], "relaxed_in": "r²SCAN+rVV10", "starting_structure": "a calculated one from the Alexandria database"}, "values": {"electron_mass_mₑ": 8.3, "electron_masses_by_direction_mₑ": {"in the ab plane": 8.0, "along c": 8.7}, "electron_density_of_states_mass_mₑ": 7.9, "effective_density_of_conduction_states_at_300_K_per_cm3": 5.6e+20, "conduction_bottom_at": "L", "distance_to_the_next_conduction_band_of_its_spin_eV": 0.01, "distance_to_the_conduction_bottom_of_the_other_spin_eV": 1.0, "hole_mass_mₑ": 0.73, "hole_masses_by_direction_mₑ": {"in the ab plane": 1.1, "along c": 0.45}, "hole_density_of_states_mass_mₑ": 0.48, "effective_density_of_valence_states_at_300_K_per_cm3": 8.3e+18, "valence_top_at": "A", "distance_to_the_next_valence_band_of_its_spin_eV": 0.55, "distance_to_the_valence_top_of_the_other_spin_eV": 0.18}, "ground_state": {"method": "r²SCAN+rVV10", "program": "dft", "energy_above_hull_meV_per_atom": 114, "magnetic_order": "ferromagnetic", "kind_of_order_is_decided_in_this_method": false}, "notes_on_the_results": {"notes": ["HSE06 puts the valence top in the other spin, so the holes' masses may differ from these.", "The gap of these bands, 0.42 eV, is well under HSE06's, 1.38, so their edges may be other states than the real ones, or have other shapes.", "The remaining notes are on the crystal's structure and ground state.", "The crystal's strongest bonds, judged by their lengths, formed layers before its relaxation, and now form a three-dimensional network.", "The magnetic order is undecided, since the lowest states are too close to rank with confidence. The spins lie 7.4 Å or more apart and hardly couple, so they would be paramagnetic at all but the lowest temperatures.", "A distortion to a lower symmetry strains the crystal by up to 0.6% and shifts atoms by up to 0.04 Å, which is averaged out in the structure that is given."], "on_the_method": {"known_error": "We have no test on magnets or on bands as narrow as its electrons', whose masses depend strongly on the functional, and whose real carriers often hop as small polarons."}}, "run_times": {"this_property": ["r²SCAN+rVV10 single point with band energies, 5 runs (9 atoms, 96 k-points, spin-polarised): from 54 s (bands at 46 k-points) to 4.1 min (bands at 320 k-points) on 16 vCPUs (Intel Xeon), summing to 12 min.", "BoltzTraP2, band interpolation and Boltzmann transport (9 atoms, 4 bands, 438 irreducible k-points): 3 s on 4 vCPUs (AMD EPYC).", "Together these used 3.1 vCPU-hours."]}}